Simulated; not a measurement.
{"formula": "PbTcO4", "space_group": "P2_1/c", "property": "plasma frequency and Fermi velocity", "method": {"name": "r²SCAN", "program": "The DFT code and BoltzTraP2 26.3.1", "known_error": "In our tests on 28 metals, its plasma frequencies missed the measured ones by 13% in the median and were mostly too high, most of all in the magnets Fe and FeSn, at 1.7 and 2.6 times the measured."}, "notes": ["BoltzTraP2 interpolated the bands from 445 irreducible k-points. The sums over the Fermi surface are at 300 K, without spin–orbit coupling. The plasma frequency is Drude's, unscreened. All electrons are taken to have one mean free path λ, which isn't calculated. Correlations that make electrons heavier are left out.", "These are the figures of the magnetic order that is given, and can change much with that order.", "The remaining notes are on the crystal's structure and ground state.", "Without a U, r²SCAN can turn an insulating oxide or halide with moments into a metal.", "r²SCAN can give a metal moments that are too large, or that the real one lacks, and can choose the wrong order."], "caution": "The crystal's structure or ground state is in some doubt; see the notes after the results.", "structure": {"cell": {"a": 6.392, "b": 7.661, "c": 9.728, "beta": 130.21}, "sites": [["Pb", "4e", 0.049, 0.0686, 0.3201], ["Tc", "4e", 0.4268, 0.6715, 0.6858], ["O", "4e", 0.2513, 0.5247, 0.5036], ["O", "4e", 0.3007, 0.6121, 0.1145], ["O", "4e", 0.2315, 0.1931, 0.7292], ["O", "4e", 0.331, 0.6395, 0.8202]], "relaxed_in": "r²SCAN", "starting_structure": "a calculated one from the Alexandria database"}, "values": {"plasma_frequency_eV": 0.71, "rms_fermi_velocity_1e5_m_per_s": 1.5, "resistivity_times_mean_free_path_1e-16_ohm_m2": 164, "lowest_plasma_frequency_eV": 0.6, "highest_plasma_frequency_eV": 0.86, "resistivity_times_mean_free_path_along_best_axis_1e-16_ohm_m2": 128, "resistivity_times_mean_free_path_along_worst_axis_1e-16_ohm_m2": 202, "spin_polarisation_of_current_percent": 100}, "ground_state": {"method": "r²SCAN", "program": "dft", "energy_above_hull_meV_per_atom": 65, "magnetic_order": "ferromagnetic", "kind_of_order_is_decided_in_this_method": false}, "notes_on_the_results": {"notes": ["The plasma frequency is 0.86 eV at 13° from a, 0.64 at 13° from the normal to the ab plane and 0.60 along b, with a root mean square of 0.71.", "The resistivity times λ is 128 × 10⁻¹⁶ Ω m² at 17° from the normal to the bc plane, 181 at 17° from c and 202 along b, with a harmonic mean of 164.", "The mean plasma frequency is 0.71 eV for the majority spin and 0.01 eV for the minority spin, which add in squares. In these sums the two spins have 0.13 and 0.00 states per eV and atom. With one relaxation time, the current's spin polarisation is 100%, in favour of the majority spin.", "The remaining notes are on the crystal's structure and ground state.", "The magnetic order is undecided, since the lowest states are too close to rank with confidence."]}, "run_times": {"this_property": ["r²SCAN single point with band energies, 5 runs (24 atoms, 240 k-points, spin-polarised): from 85 s (bands at 320 k-points) to 3.2 min (bands at 68 k-points) on 16 vCPUs (Intel Xeon), summing to 12 min.", "BoltzTraP2, band interpolation and Boltzmann transport, 3 runs (24 atoms, 10 bands): from 4 s (68 irreducible k-points) to 5 s (445 irreducible k-points) on 4 vCPUs (AMD EPYC), summing to 13 s.", "Together these used 3.2 vCPU-hours."]}}